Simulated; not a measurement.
{"formula": "Y5Zr", "space_group": "Cm", "property": "plasma frequency and Fermi velocity", "method": {"name": "r²SCAN", "program": "The DFT code and BoltzTraP2 26.3.1", "known_error": "In our tests on 28 metals, its plasma frequencies missed the measured ones by 13% in the median and were mostly too high, most of all in the magnets Fe and FeSn, at 1.7 and 2.6 times the measured."}, "notes": ["BoltzTraP2 interpolated the bands from 1140 irreducible k-points. The sums over the Fermi surface are at 300 K, without spin–orbit coupling. The plasma frequency is Drude's, unscreened. All electrons are taken to have one mean free path λ, which isn't calculated. Correlations that make electrons heavier are left out.", "These are the figures of the magnetic order that is given, and can change much with that order.", "The remaining notes are on the crystal's structure and ground state.", "r²SCAN can give a metal moments that are too large, or that the real one lacks, and can choose the wrong order."], "structure": {"cell": {"a": 12.944, "b": 3.584, "c": 8.402, "beta": 104.09}, "sites": [["Y", "2a", 0, 0, 0], ["Y", "2a", 0.0619, 0, 0.5771], ["Y", "2a", 0.3322, 0, 0.646], ["Y", "2a", 0.3759, 0, 0.2655], ["Y", "2a", 0.7193, 0, 0.9306], ["Zr", "2a", 0.6655, 0, 0.3158]], "relaxed_in": "r²SCAN", "starting_structure": "a calculated one from the Alexandria database"}, "values": {"plasma_frequency_eV": 1.82, "rms_fermi_velocity_1e5_m_per_s": 2.14, "resistivity_times_mean_free_path_1e-16_ohm_m2": 33.6, "lowest_plasma_frequency_eV": 1.29, "highest_plasma_frequency_eV": 2.47, "resistivity_times_mean_free_path_along_best_axis_1e-16_ohm_m2": 18.8, "resistivity_times_mean_free_path_along_worst_axis_1e-16_ohm_m2": 58.7}, "ground_state": {"method": "r²SCAN", "program": "dft", "energy_above_hull_meV_per_atom": 69, "magnetic_order": "antiferromagnetic"}, "notes_on_the_results": {"notes": ["The plasma frequency is 2.47 eV along b, 1.49 at 5° from the normal to the ab plane and 1.29 at 5° from a, with a root mean square of 1.82. On their own k-mesh, these sums have 0.87 states per eV and atom at the Fermi level.", "The resistivity times λ is 18.8 × 10⁻¹⁶ Ω m² along b, 51.8 at 2° from c and 58.7 at 2° from the normal to the bc plane, with a harmonic mean of 33.6."]}, "run_times": {"this_property": ["r²SCAN single point with band energies, 8 runs (12 atoms, 240 k-points, spin-polarised): from 57 s (bands at 64 k-points) to 2.5 min (bands at 570 k-points) on 16 vCPUs (AMD EPYC), summing to 14 min.", "BoltzTraP2, band interpolation and Boltzmann transport, 4 runs (12 atoms, 22 bands): from 4 s (64 irreducible k-points) to 9 s (1,140 irreducible k-points) on 4 vCPUs (AMD EPYC), summing to 23 s.", "Together these used 3.7 vCPU-hours."]}}